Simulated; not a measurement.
{"material": "Ge/Si₀.₉₆₈₇₅Ge₀.₀₃₁₂₅ on Si(001)", "family": "junctions of silicon, germanium and tin", "design": {"substrate": "Si", "face": "001", "first": "Ge", "second": "Si0.96875Ge0.03125"}, "junction": "Ge/Si₀.₉₆₈₇₅Ge₀.₀₃₁₂₅ on Si(001)", "substrate": "Si", "face": "001", "method": "VASP. Each layer is strained to the substrate's lattice and relaxed in r²SCAN+rVV10. Its band edges are HSE06's, plus the shift that spin–orbit coupling gives the valence edge in r²SCAN. A superlattice of the two, relaxed in r²SCAN, lines them up. An alloy's conduction edge is the centre of its lowest unfolded valley. Its valence edge comes from the centre of its cell's three top levels, split again by the standard three-band formula, with its parents' calculated splitting under this strain and the cell's own strength of spin–orbit coupling.", "check_against_measurements": {"summary": "Against 19 measured junctions on (001), the barrier for holes missed by 0.10 eV on average, which passed narrowly. Most were measured by only one laboratory each, 17 have pure silicon as one side, and only three differ in tin, by up to 10%. The four barriers for electrons all join silicon to alloys with at most 35% germanium, so those in germanium-rich or tin alloys are unchecked, as are junctions of germanium with its tin alloys, the (110) face and the gaps.", "properties": {"barrier for holes": {"bar": "met", "least_change_taken_as_resolved": "0.2 eV"}, "barrier for electrons": {"bar": "missed, with only four measured junctions against the six needed, though those were 0.05 eV off on average", "least_change_taken_as_resolved": "0.2 eV"}}}, "limits": "The atoms are at rest and the interfaces abrupt. Each layer is taken as coherent and uniform, whether or not it could be grown so. This method's gaps are mostly too small, by up to about 0.3 eV in cubic III–V compounds, 0.5 in cubic II–VI ones and 0.9 in ZnO, so it can close a narrow gap that is really open. Against the centre of the top levels in cells of 256 atoms, in r²SCAN without spin–orbit coupling, an alloy's valence edge was mostly within 0.04 eV, but up to 0.12 too low in alloys of very unlike anions, whose highest, partly localised level lay up to 0.18 above it. The small cell also mixes the valleys, so the conduction edge can lie 0.3 eV above the cell's lowest level, and is then uncertain by about 0.1.", "definition": "A barrier is the step in energy that a carrier meets in passing from the first layer into the second, as the mean of the superlattice's two interfaces. For electrons it is the second layer's conduction edge less the first's, and for holes the first layer's valence edge less the second's.", "barriers_eV": {"HSE06": {"electrons": -0.385, "holes": 0.947}, "HSE06 with spin–orbit coupling": {"electrons": -0.385, "holes": 1.027}}, "alignment_as_calculated": "of type II, with electrons in the second layer and holes in the first, whose edges lie 0.07 eV apart (within the method's error of touching)", "first_layer": {"material": "Ge", "cell": "four atoms", "unstrained_a_by_Vegards_law_A": 5.65, "mean_strain_in_plane_percent": -3.86, "strain_along_growth_axis_percent": 2.84, "mean_tensile_stress_in_plane_GPa": -6.5, "mean_bond_lengths_A": {"Ge–Ge": 2.408}, "band_gap_eV": {"HSE06": 0.553, "HSE06 with spin–orbit coupling": 0.455}, "HSE06_valleys_above_conduction_edge_eV": {"Δ": [-0.0, -0.0, 0.68], "L": [0.13, 0.13, 0.13, 0.13], "X": [0.23, 0.23, 0.83], "Γ": [0.62]}, "r2SCAN_splitting_of_top_two_valence_bands_eV": 0.162, "structure_before_relaxing": {"cell_A": [[3.841, 0.0, 0.0], [0.0, 3.841, 0.0], [0.0, 0.0, 5.863]], "symbols": ["Ge", "Ge", "Ge", "Ge"], "positions_A": [[0.0, 0.0, 0.733], [1.92, 0.0, 2.199], [1.92, 1.92, 3.664], [0.0, 1.92, 5.13]]}, "structure_after_relaxing": {"cell_A": [[3.841, 0.0, 0.0], [0.0, 3.841, 0.0], [0.0, 0.0, 5.81]], "symbols": ["Ge", "Ge", "Ge", "Ge"], "positions_A": [[0.0, -0.0, 0.726], [1.92, 0.0, 2.179], [1.92, 1.92, 3.632], [-0.0, 1.92, 5.084]]}}, "second_layer": {"material": "Si0.96875Ge0.03125", "cell": "one special quasirandom structure of 32 atoms", "unstrained_a_by_Vegards_law_A": 5.439, "mean_strain_in_plane_percent": -0.13, "strain_along_growth_axis_percent": 0.04, "mean_tensile_stress_in_plane_GPa": -0.2, "mean_bond_lengths_A": {"Si–Ge": 2.384, "Si–Si": 2.351}, "band_gap_eV": {"HSE06": 1.116, "HSE06 with spin–orbit coupling": 1.097}, "HSE06_valleys_above_conduction_edge_eV": {"Δ": [0.0, 0.0, 0.01], "X": [0.12, 0.12, 0.14], "L": [1.07, 1.07, 1.07, 1.07], "Γ": [2.16]}, "splitting_of_top_two_valence_bands_from_its_parents_under_this_strain_eV": 0.011, "small_cells_own_highest_level_above_the_valence_edge_eV": -0.001, "structure_before_relaxing": {"cell_A": [[7.682, 0.0, 0.0], [0.0, 7.682, 0.0], [0.0, 0.0, 10.891]], "symbols": ["Si", "Si", "Si", "Si", "Si", "Si", "Si", "Si", "Si", "Si", "Si", "Si", "Si", "Si", "Si", "Si", "Si", "Si", "Si", "Si", "Si", "Si", "Si", "Si", "Si", "Si", "Si", "Si", "Si", "Ge", "Si", "Si"], "positions_A": [[0.0, 0.0, 0.681], [1.92, 0.0, 2.042], [1.92, 1.92, 3.403], [0.0, 1.92, 4.765], [0.0, 0.0, 6.126], [1.92, 0.0, 7.488], [1.92, 1.92, 8.849], [0.0, 1.92, 10.21], [0.0, 3.841, 0.681], [1.92, 3.841, 2.042], [1.92, 5.762, 3.403], [0.0, 5.762, 4.765], [0.0, 3.841, 6.126], [1.92, 3.841, 7.488], [1.92, 5.762, 8.849], [0.0, 5.762, 10.21], [3.841, 0.0, 0.681], [5.762, 0.0, 2.042], [5.762, 1.92, 3.403], [3.841, 1.92, 4.765], [3.841, 0.0, 6.126], [5.762, 0.0, 7.488], [5.762, 1.92, 8.849], [3.841, 1.92, 10.21], [3.841, 3.841, 0.681], [5.762, 3.841, 2.042], [5.762, 5.762, 3.403], [3.841, 5.762, 4.765], [3.841, 3.841, 6.126], [5.762, 3.841, 7.488], [5.762, 5.762, 8.849], [3.841, 5.762, 10.21]]}, "structure_after_relaxing": {"cell_A": [[7.682, 0.0, 0.0], [0.0, 7.682, 0.0], [0.0, 0.0, 10.882]], "symbols": ["Si", "Si", "Si", "Si", "Si", "Si", "Si", "Si", "Si", "Si", "Si", "Si", "Si", "Si", "Si", "Si", "Si", "Si", "Si", "Si", "Si", "Si", "Si", "Si", "Si", "Si", "Si", "Si", "Si", "Ge", "Si", "Si"], "positions_A": [[0.003, 0.0, 0.685], [1.92, 0.0, 2.04], [1.92, 1.917, 3.396], [0.004, 1.917, 4.756], [0.001, -0.0, 6.122], [1.92, 0.0, 7.482], [1.92, 1.92, 8.841], [0.004, 1.917, 10.207], [-0.0, 3.841, 0.68], [1.92, 3.841, 2.04], [1.92, 5.765, 3.396], [0.004, 5.765, 4.756], [0.024, 3.841, 6.102], [1.92, 3.841, 7.481], [1.92, 5.762, 8.841], [0.004, 5.765, 10.207], [3.838, 0.0, 0.685], [5.762, 0.0, 2.041], [5.762, 1.921, 3.401], [3.837, 1.917, 4.756], [3.84, -0.0, 6.122], [5.762, -0.0, 7.483], [5.762, 1.897, 8.862], [3.837, 1.917, 10.207], [3.841, 3.841, 0.68], [5.762, 3.841, 2.04], [5.762, 5.761, 3.401], [3.837, 5.765, 4.756], [3.817, 3.841, 6.102], [5.762, 3.841, 7.482], [5.762, 5.785, 8.862], [3.837, 5.765, 10.207]]}}, "superlattice_before_relaxing": {"cell_A": [[7.682, 0.0, 0.0], [0.0, 7.682, 0.0], [0.0, 0.0, 33.755]], "symbols": ["Ge", "Ge", "Ge", "Ge", "Ge", "Ge", "Ge", "Ge", "Ge", "Ge", "Ge", "Ge", "Ge", "Ge", "Ge", "Ge", "Ge", "Ge", "Ge", "Ge", "Ge", "Ge", "Ge", "Ge", "Ge", "Ge", "Ge", "Ge", "Ge", "Ge", "Ge", "Ge", "Ge", "Ge", "Ge", "Ge", "Ge", "Ge", "Ge", "Ge", "Ge", "Ge", "Ge", "Ge", "Ge", "Ge", "Ge", "Ge", "Si", "Si", "Si", "Si", "Si", "Si", "Si", "Si", "Si", "Si", "Si", "Si", "Si", "Si", "Si", "Si", "Si", "Si", "Si", "Si", "Si", "Si", "Si", "Si", "Si", "Si", "Si", "Si", "Si", "Ge", "Si", "Si", "Si", "Si", "Si", "Si", "Si", "Si", "Si", "Si", "Si", "Si", "Si", "Si", "Si", "Si", "Si", "Si"], "positions_A": [[0.0, 0.0, 0.726], [1.92, 0.0, 2.179], [1.92, 1.92, 3.632], [0.0, 1.92, 5.084], [0.0, 0.0, 6.537], [1.92, 0.0, 7.989], [1.92, 1.92, 9.442], [0.0, 1.92, 10.895], [0.0, 0.0, 12.347], [1.92, 0.0, 13.8], [1.92, 1.92, 15.252], [0.0, 1.92, 16.705], [0.0, 3.841, 0.726], [1.92, 3.841, 2.179], [1.92, 5.762, 3.632], [0.0, 5.762, 5.084], [0.0, 3.841, 6.537], [1.92, 3.841, 7.989], [1.92, 5.762, 9.442], [0.0, 5.762, 10.895], [0.0, 3.841, 12.347], [1.92, 3.841, 13.8], [1.92, 5.762, 15.252], [0.0, 5.762, 16.705], [3.841, 0.0, 0.726], [5.762, 0.0, 2.179], [5.762, 1.92, 3.632], [3.841, 1.92, 5.084], [3.841, 0.0, 6.537], [5.762, 0.0, 7.989], [5.762, 1.92, 9.442], [3.841, 1.92, 10.895], [3.841, 0.0, 12.347], [5.762, 0.0, 13.8], [5.762, 1.92, 15.252], [3.841, 1.92, 16.705], [3.841, 3.841, 0.726], [5.762, 3.841, 2.179], [5.762, 5.762, 3.632], [3.841, 5.762, 5.084], [3.841, 3.841, 6.537], [5.762, 3.841, 7.989], [5.762, 5.762, 9.442], [3.841, 5.762, 10.895], [3.841, 3.841, 12.347], [5.762, 3.841, 13.8], [5.762, 5.762, 15.252], [3.841, 5.762, 16.705], [0.003, 0.0, 18.117], [1.92, 0.0, 19.472], [1.92, 1.917, 20.827], [0.004, 1.917, 22.188], [0.001, 0.0, 23.554], [1.92, 0.0, 24.913], [1.92, 1.92, 26.272], [0.004, 1.917, 27.638], [7.682, 3.841, 18.111], [1.92, 3.841, 19.471], [1.92, 5.765, 20.827], [0.004, 5.765, 22.188], [0.024, 3.841, 23.533], [1.92, 3.841, 24.912], [1.92, 5.762, 26.272], [0.004, 5.765, 27.638], [3.838, 0.0, 18.117], [5.762, 0.0, 19.472], [5.762, 1.921, 20.832], [3.837, 1.917, 22.188], [3.84, 0.0, 23.554], [5.762, 7.682, 24.914], [5.762, 1.897, 26.293], [3.837, 1.917, 27.638], [3.841, 3.841, 18.111], [5.762, 3.841, 19.472], [5.762, 5.761, 20.832], [3.837, 5.765, 22.188], [3.817, 3.841, 23.533], [5.762, 3.841, 24.913], [5.762, 5.785, 26.293], [3.837, 5.765, 27.638], [0.003, 0.0, 28.999], [1.92, 0.0, 30.354], [1.92, 1.917, 31.709], [0.004, 1.917, 33.07], [7.682, 3.841, 28.993], [1.92, 3.841, 30.353], [1.92, 5.765, 31.709], [0.004, 5.765, 33.07], [3.838, 0.0, 28.999], [5.762, 0.0, 30.355], [5.762, 1.921, 31.715], [3.837, 1.917, 33.07], [3.841, 3.841, 28.993], [5.762, 3.841, 30.354], [5.762, 5.761, 31.715], [3.837, 5.765, 33.07]]}, "superlattice_after_relaxing": {"cell_A": [[7.682, 0.0, 0.0], [0.0, 7.682, 0.0], [0.0, 0.0, 33.755]], "symbols": ["Ge", "Ge", "Ge", "Ge", "Ge", "Ge", "Ge", "Ge", "Ge", "Ge", "Ge", "Ge", "Ge", "Ge", "Ge", "Ge", "Ge", "Ge", "Ge", "Ge", "Ge", "Ge", "Ge", "Ge", "Ge", "Ge", "Ge", "Ge", "Ge", "Ge", "Ge", "Ge", "Ge", "Ge", "Ge", "Ge", "Ge", "Ge", "Ge", "Ge", "Ge", "Ge", "Ge", "Ge", "Ge", "Ge", "Ge", "Ge", "Si", "Si", "Si", "Si", "Si", "Si", "Si", "Si", "Si", "Si", "Si", "Si", "Si", "Si", "Si", "Si", "Si", "Si", "Si", "Si", "Si", "Si", "Si", "Si", "Si", "Si", "Si", "Si", "Si", "Ge", "Si", "Si", "Si", "Si", "Si", "Si", "Si", "Si", "Si", "Si", "Si", "Si", "Si", "Si", "Si", "Si", "Si", "Si"], "positions_A": [[-0.0, 0.0, 0.704], [1.92, 0.0, 2.165], [1.92, 1.921, 3.62], [0.0, 1.92, 5.076], [-0.0, 0.0, 6.532], [1.921, 0.0, 7.987], [1.92, 1.921, 9.443], [0.0, 1.92, 10.899], [0.0, 0.0, 12.354], [1.921, 0.0, 13.81], [1.92, 1.921, 15.265], [-0.001, 1.921, 16.725], [-0.0, 3.841, 0.706], [1.92, 3.841, 2.165], [1.92, 5.761, 3.62], [0.0, 5.762, 5.076], [-0.0, 3.841, 6.531], [1.92, 3.841, 7.987], [1.92, 5.761, 9.443], [0.0, 5.762, 10.899], [0.0, 3.841, 12.354], [1.921, 3.841, 13.81], [1.92, 5.761, 15.265], [-0.001, 5.761, 16.725], [3.841, 0.0, 0.704], [5.761, 0.0, 2.165], [5.761, 1.92, 3.62], [3.841, 1.92, 5.076], [3.841, 0.0, 6.532], [5.762, 0.0, 7.987], [5.762, 1.92, 9.443], [3.841, 1.92, 10.899], [3.841, -0.0, 12.354], [5.761, 0.0, 13.81], [5.762, 1.921, 15.264], [3.842, 1.921, 16.725], [3.841, 3.841, 0.706], [5.762, 3.841, 2.165], [5.762, 5.762, 3.62], [3.841, 5.762, 5.076], [3.841, 3.841, 6.531], [5.762, 3.841, 7.987], [5.762, 5.762, 9.443], [3.841, 5.762, 10.899], [3.841, 3.841, 12.354], [5.762, 3.841, 13.809], [5.762, 5.761, 15.264], [3.842, 5.761, 16.725], [-0.002, -0.0, 18.123], [1.92, -0.0, 19.467], [1.92, 1.915, 20.828], [0.004, 1.916, 22.189], [0.001, -0.0, 23.555], [1.92, 0.0, 24.914], [1.92, 1.92, 26.272], [0.004, 1.916, 27.639], [7.681, 3.841, 18.126], [1.92, 3.841, 19.476], [1.92, 5.767, 20.828], [0.004, 5.766, 22.189], [0.024, 3.841, 23.534], [1.92, 3.841, 24.913], [1.92, 5.762, 26.272], [0.004, 5.766, 27.639], [3.843, -0.0, 18.123], [5.762, -0.0, 19.477], [5.761, 1.92, 20.836], [3.837, 1.916, 22.189], [3.84, -0.0, 23.555], [5.762, 7.682, 24.915], [5.762, 1.896, 26.294], [3.837, 1.916, 27.639], [3.842, 3.841, 18.126], [5.761, 3.841, 19.478], [5.761, 5.762, 20.836], [3.837, 5.766, 22.189], [3.817, 3.841, 23.534], [5.762, 3.841, 24.914], [5.762, 5.786, 26.294], [3.837, 5.766, 27.639], [0.005, 0.0, 29.0], [1.921, 0.0, 30.36], [1.921, 1.923, 31.712], [-0.001, 1.921, 33.06], [7.682, 3.841, 28.992], [1.921, 3.841, 30.35], [1.921, 5.759, 31.712], [-0.001, 5.761, 33.06], [3.836, 0.0, 29.0], [5.762, 0.0, 30.351], [5.762, 1.921, 31.708], [3.842, 1.921, 33.06], [3.841, 3.841, 28.992], [5.762, 3.841, 30.35], [5.762, 5.761, 31.708], [3.842, 5.761, 33.06]]}, "run_times": ["r²SCAN+rVV10 relaxation of a strained layer in VASP, 2 runs (4 to 32 atoms): 154 to 702 s each on 16 vCPUs (Intel Xeon).", "r²SCAN and HSE06 levels of a strained layer in VASP, 2 runs (4 to 32 atoms): 197 to 730 s each on 16 vCPUs (AMD EPYC).", "r²SCAN levels of a strained layer, without and with spin–orbit coupling, in VASP, 2 runs (4 to 32 atoms): 65 to 376 s each on 16 vCPUs (AMD EPYC, Intel Xeon).", "r²SCAN relaxation of the superlattice in VASP (96 atoms): 542 s on 60 vCPUs (AMD EPYC)."]}